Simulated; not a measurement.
{"formula": "Sr3Pd6Ga2", "space_group": "Im-3m", "property": "optical response and colour of a metal", "method": {"name": "r²SCAN", "program": "dft", "known_error": "In our tests on 21 metals, its reflectance near 633 nm missed the measured one by 4 percentage points in the median, but by 19 to 28 in copper, TiN and AuAl₂, and in an earlier test by 38 in VN."}, "notes": ["The spectrum is that of independent particles, without local fields or spin–orbit coupling. The free electrons' damping isn't calculated, but taken as 0.1 eV. The transitions between bands are smeared by 0.1 eV, and their lifetimes, which would smooth peaks and dips, are left out.", "A reflectance is a flat surface's at normal incidence, and the colour is that of its mirror reflection in daylight. They and ε are means over polarisations. The film is free-standing and has that mean ε, and the sunlight is AM1.5G. The sphere is far smaller than the wavelength, and a value for a range is a mean over photon energy. The dip is the lowest clear local minimum from 390 to 750 nm, and its place is only rough.", "The lowest plasmon is taken as the first energy at which ε₁ rises through zero with an ε₂ under 2, or under 5 if that zero is sharp. The strongest peak of energy loss can lie far higher. Over 8 eV ε₁ often grazes zero, so the plasmon can be many eV wide, and another zero could have counted. Its energy hasn't been tested against measurement."], "structure": {"cell": {"a": 9.726}, "sites": [["Sr", "12e", 0.3011, 0, 0], ["Pd", "24h", 0, 0.32, 0.32], ["Ga", "8c", 0.25, 0.25, 0.25]], "relaxed_in": "r²SCAN", "starting_structure": "a calculated one from the Alexandria database"}, "values": {"unscreened_plasma_energy_of_free_electrons_eV": 3.3, "lowest_plasmon_eV": 10.23, "interband_onset_eV": null, "reflectance_percent": {"450 nm": 43, "550 nm": 47, "633 nm": 57, "650 nm": 57}, "permittivity_at_633_nm": {"ε1": -5.5, "ε2": 13}, "dip_in_reflectance": {"wavelength_nm": 480, "reflectance_percent": 42}, "interband_ε2": {"0.5 eV": 67, "0.75 eV": 36, "1 eV": 32, "1.25 eV": 21, "1.5 eV": 16, "2 eV": 12, "3 eV": 9.3, "5 eV": 3.6}, "plasmonic_quality_−ε1/ε2_at_633_nm": 0.41, "colour_CIELAB": {"L*": 75, "a*": 6, "b*": 7, "C*": 9}, "sunlight_absorbed_by_an_opaque_piece_percent": 43, "daylight_through_a_10_nm_film_percent": 40, "absorption_of_a_small_sphere_in_water_um2_per_um3": {"400 to 700 nm": 24, "700 to 1350 nm": 7.0}, "mean_interband_ε2_from_800_to_2500_nm": 32}, "ground_state": {"method": "r²SCAN", "program": "dft", "energy_above_hull_meV_per_atom": 36, "magnetic_order": "none"}, "notes_on_the_results": {"notes": ["The mean ε₁ first rises through zero at 6.36 eV, but with an ε₂ of 2.5 that is too damped to count as a plasmon. With such a loss a zero counts only if its width is under a fifth of its energy, and this one's width is 1.84 eV. The lowest zero that is sharp, or has little loss, is the plasmon at 10.23 eV.", "The mean ε₂ of the transitions between bands is already over 1 at 0.3 eV, the lowest energy that is looked at, so no onset is given. A clear window, in which it stays under 1 just above the plasmon, is looked for only where the plasmon lies under 5 eV.", "Between 0.5 and 5 eV, a small sphere of it in water absorbs with its most prominent peak at 4.62 eV, where its cross-section for each volume is 105 μm² per μm³ and ε is −1.8 + 4.0i. The sphere's plasmon needs ε₁ near −3.5 and a small ε₂."]}, "run_times": {"this_property": ["r²SCAN single point with independent-particle optics (22 atoms, 5×5×5 k-mesh, 388 bands, k·p interpolation between the k-points): 5.0 min on 4 vCPUs (Intel Xeon)."]}}